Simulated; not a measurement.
{"property": "binding of a point defect to a dislocation", "host": "InP", "host_structure": "zinc-blende", "dislocation": "30° Shockley partial", "burgers_vector": "1/6⟨112⟩, 2.41 Å long", "line": "⟨110⟩", "glide_plane": "{111}", "core": "P core", "form": "glide set, with its core atoms paired along the line", "defect": "P in place of In", "series": ["Substitutes for In, and its vacancy, at the 30° Shockley partial (P core) in InP, by defect", "P in place of In at the dislocations of InP, by dislocation"], "definition": "The defect's energy in the perfect crystal less that at its best place found at the core, each over the same cell without it, so that a positive value means attraction. The defect is defined by the atoms added and removed, and may take any shape. The main value has the Fermi level at the middle of each method's own gap, and on each side the charge that HSE06 makes stable there, among those found. The cores' own bands keep their filling.", "cell": "A periodic cell of 576 atoms, 16.7 Å long along the line, has two straight dislocations of opposite sign, joined by a ribbon of intrinsic stacking fault. Each lies 20 Å from the nearest other, and the cell was strained to cancel its mean stress, except along the line. The two cores are chemically unlike, and can carry opposite charges, which shifts each one's electrostatic potential. One dislocation takes the defect.", "method": "Plane-wave PAW DFT in our DFT code, at 0 K, with no vibrations or spin–orbit coupling. Every run has a cutoff of 330 eV (the middle of its fade, and below the program's default for many elements) and Gaussian smearing of 0.01 eV. r²SCAN relaxed the structures, at its own lattice. The values in HSE06 and a dielectric-dependent r²SCAN hybrid (10.3% exact exchange, which is 1/ε∞ in r²SCAN) are single points on those. Each supercell's energy follows our DFT code's search for lower electronic states, magnetic ones included. The reference is a perfect supercell of 576 atoms with the same length along the line. Forces are under 0.02 eV/Å, at the k-point (¼, ¼, ¼). Charged cells have Kumagai and Oba's correction, with r²SCAN's static permittivity (a mean of 12.7), and the two cells are aligned by the potential at the atoms farthest from the cores. A charge counts only where our own test finds its carriers bound to the defect, and not spread through the cell or along a core. A carrier that only a hybrid's own relaxation would trap is missed.", "search": "At the core the learned potential PET-MAD made 67 relaxations, from unlike sites and from random leaps. At each charge of the main search another learned potential relaxed 47 starts. DFT relaxed 36 structures: the lowest of those and some sites picked for their strain or bonding, and at other charges its own lowest and some with a bond opened. The perfect crystal was searched likewise, with 12 in DFT.", "known_errors": "This kind of calculation missed its small check against measurements. In Si, r²SCAN binds neutral O 44% and neutral B 90% more strongly than measured, and neutral Au 53% more weakly, though measurements average over sites. A weaker check of sites, mostly against images of nitride alloys, passed with 9 of 10: in eight cases in GaN, AlN and diamond (four from one experiment) r²SCAN puts the solute on the observed side of the core, as its size alone would, and in GaN it picks the dislocation that gathers more Al, but not the one that gathers more Mg. Binding energies in other hosts, and the charge levels, are unchecked. In 15 repeats, a cell with 1.8 times the atoms changed r²SCAN's binding by 0.025 eV (3%) on average, and by up to 0.08 eV (20%) for a charged dopant in GaAs. In 5, a longer line changed it by 0.016 eV (1%) on average. In 29 random cases, two searches from different seeds, one twice as wide and neither with exchanges of atoms, gave main values within 0.05 eV in 25. For a vacancy and an interstitial in SiC they differed by 0.6 and 0.7 eV (19 and 66%). In 6 cases the energy at some charge differed by over 0.1 eV, so the other charges and the levels are less sure. On 67 bindings in 14 semiconductors, r²SCAN in VASP differed by 0.024 eV (2%) on average, and at most by 0.18 eV (43%), for Cu in InP. That leaves out five in which VASP ended in another spin state, and those in which it gave no value. In 58 tests of r²SCAN, PBEsol and RPBE on small cells, these settings gave forces within 0.5% of those at 600 eV with the default cores.", "charge": {"at_the_core": 0, "in_the_perfect_crystal": 2}, "binding_energy_eV": {"r²SCAN": 0.66, "HSE06": 0.53, "dielectric-dependent r²SCAN hybrid": 0.66}, "by_charge": {"+2": {"r²SCAN at the core": "4 P at 2.21–2.26 Å, 0.0 μB", "r²SCAN in the perfect crystal": "4 P at 2.25–2.26 Å, 0.0 μB"}, "+1": {"r²SCAN at the core": "4 P at 2.23–2.66 Å, 1.0 μB", "r²SCAN in the perfect crystal": "4 P at 2.34–2.37 Å, 1.0 μB", "binding_eV": {"r²SCAN": 0.4}}, "0": {"r²SCAN at the core": "3 P at 2.21–2.26 Å, 0.0 μB", "r²SCAN in the perfect crystal": "3 P at 2.25 Å, 0.0 μB", "binding_eV": {"r²SCAN": 1.15, "HSE06": 1.22}}, "−1": {"r²SCAN at the core": "2 P at 2.22–2.23 Å, 1.0 μB, but not stable while the clean core is neutral, so the core itself may hold these carriers", "r²SCAN in the perfect crystal": "not calculated"}, "−2": {"r²SCAN at the core": "3 P at 2.20–2.26 Å, 0.0 μB, but not stable while the clean core is neutral, so the core itself may hold these carriers", "r²SCAN in the perfect crystal": "leaves electrons in a band"}}, "charge_levels": {"about": "Transitions between the charges that count, in eV above the perfect crystal's valence edge, so with no shallow, hydrogen-like ones. HSE06 has only the charges that r²SCAN makes stable, or nearly so, in or near its gap, at the core or in the crystal. The core's are given only within the window in which the clean core stays neutral, as judged by the clean array's bands and by opening a bond to trap two carriers.", "r²SCAN": {"crystal's_gap": 1.03, "in_the_perfect_crystal": {"+2/+1": 0.7, "+1/0": 0.82}, "window": [0.49, 0.99], "at_the_core": "none found", "binding_eV_with_the_Fermi_level_at_the_window's_ends": [0.61, 1.15]}, "HSE06": {"crystal's_gap": 1.36, "in_the_perfect_crystal": {"+2/+1": 1.0, "+1/0": 1.05}, "window": [0.55, 1.29], "at_the_core": "none found", "binding_eV_with_the_Fermi_level_at_the_window's_ends": [0.28, 1.22]}}, "by_place": {"about": "r²SCAN's binding at each unlike place that it relaxed, with the charge 0 there and in the perfect crystal.", "columns": ["x from the core's middle (Å)", "y", "the clean site's volume (% over the crystal's)", "nearest atoms", "binding (eV)"], "rows": [[-0.4, -2.7, 1.2, "3 P at 2.21–2.26 Å", 1.15], [1.9, 0.4, 9.8, "3 P at 2.29–2.34 Å", 1.03], [-2.4, 0.7, 0.7, "3 P at 2.23–2.27 Å", 1.0], [1.9, 0.7, 0.2, "3 P at 2.23–2.24 Å", 0.99], [5.6, 0.8, -1.6, "4 P at 2.26–2.79 Å", 0.63], [0.8, -6.5, -2.6, "4 P at 2.26–2.81 Å", 0.43], [-4.0, -2.8, -0.8, "3 P at 2.25–2.30 Å", 0.34], [0.3, -6.0, -2.6, "3 P at 2.22–2.24 Å", 0.28], [-9.4, 10.8, 0.1, "4 P at 2.31–2.86 Å", 0.0, "between the dislocations"]]}, "structures_in_r²SCAN": {"about": "Of the main states. Atoms are given in Å from the guest, with z along the line, and at the core y normal to {111}. The crystal's nearest neighbours are 2.56 Å apart. A Löwdin charge depends on its basis, and suits only a comparison of the two places.", "clean_core": {"period_ang": 8.35, "in_8.35_ang_of_line": {"rings_of_3_4_5_or_7_atoms": {"5": 3}, "atoms_without_their_four_usual_neighbours": {"P bonded to 3 In and 1 P": 2}}, "shortest_and_longest_bonds_ang": {"In–P": [2.51, 2.68], "P–P": [2.24, 2.24]}, "least_and_greatest_bond_angle_deg": [89, 127]}, "at_the_core": {"ang_from_the_core's_middle": 2.8, "side": "the extra half-plane's (compressed)", "clean_site's_Voronoi_volume_percent_over_the_crystal's": 1.2, "clean_site's_neighbours": {"P": 4}, "nearest_atoms": "3 P at 2.21–2.26 Å", "ang_off_its_site": 0.39, "host_atoms_that_moved_over_0.3_bonds": 0, "Lowdin_charge_e": 0.22, "moment_added_to_the_cell_muB": 0.0, "atoms": ["P 0.00 0.00 0.00", "P 1.19 -1.04 1.55", "P 0.06 2.06 0.85", "P -2.06 -0.95 0.02", "P 1.29 -1.04 -2.52", "In 0.12 -0.25 3.77", "P 0.13 2.23 3.07", "In -3.20 -0.16 -2.18", "In -2.12 3.25 0.15", "In 3.65 -0.18 1.38", "In 2.29 3.14 -0.62", "In -3.45 -0.13 2.05", "In -2.16 -3.57 -0.25", "In 1.33 -3.64 1.56", "P -3.01 2.40 -2.11", "P 3.68 2.36 1.35", "In 3.63 -0.27 -2.79"]}, "in_the_perfect_crystal": {"nearest_atoms": "4 P at 2.25–2.26 Å", "ang_off_its_site": 0.0, "host_atoms_that_moved_over_0.3_bonds": 0, "Lowdin_charge_e": 0.51, "moment_added_to_the_cell_muB": 0.0, "charge_correction_eV": 0.22, "atoms": ["P 0.00 0.00 0.00", "P 0.00 2.25 0.00", "P -2.13 -0.75 0.00", "P 1.06 -0.75 -1.85", "P 1.06 -0.75 1.85", "In -1.22 3.34 -2.11", "In -3.56 0.04 -2.11", "In 3.61 0.04 -2.03", "In 3.61 0.04 2.03", "In 2.44 3.34 0.00", "In -3.56 0.04 2.12", "In 1.17 -3.42 2.03", "In -1.22 3.34 2.12", "In 1.17 -3.42 -2.02", "In -2.34 -3.42 0.00", "In -0.05 0.04 -4.15", "In -0.05 0.04 4.16"]}}, "run_times": ["r²SCAN relaxation of the host alone in the dipole's cell, with a search for lower electronic states, in our DFT code (576 atoms): 53 s on one H100.", "a search of a defect's sites and shapes, with the learned potential PET-MAD, 2 runs (576 atoms): 246 to 280 s each on 16 vCPUs (AMD EPYC).", "r²SCAN relaxation of the defect in the dipole's cell, with a search for lower electronic states, in our DFT code, 36 runs (576 atoms): 48 to 232 s each on one H100.", "relaxations with a learned potential, and not DFT, 9 runs (576 atoms): 4 to 10 s each on one shared H100.", "r²SCAN relaxation of the host after the guest has left, in the dipole's cell, with a search for lower electronic states, in our DFT code, 2 runs (576 atoms): 78 to 80 s each on one H100.", "HSE06 single point of the defect in the dipole's cell, with a search for lower electronic states, in our DFT code, 3 runs (576 atoms): 124 to 139 s each on one H100.", "HSE06 single point of the host alone in the dipole's cell, with a search for lower electronic states, in our DFT code (576 atoms): 116 s on one H100.", "r²SCAN relaxation of carriers that the clean core traps, in the dipole's cell, with a search for lower electronic states, in our DFT code, 2 runs (576 atoms): 64 to 370 s each on one H200.", "HSE06 single point of carriers that the clean core traps, in the dipole's cell, with a search for lower electronic states, in our DFT code (576 atoms): 123 s on one H100.", "dielectric-dependent r²SCAN hybrid single point of the defect in the dipole's cell, with a search for lower electronic states, in our DFT code (576 atoms): 163 s on one H100.", "dielectric-dependent r²SCAN hybrid single point of the host alone in the dipole's cell, with a search for lower electronic states, in our DFT code (576 atoms): 146 s on one H200.", "r²SCAN relaxation of the host alone in the perfect supercell, with a search for lower electronic states, in our DFT code (576 atoms): 46 s on one H100.", "r²SCAN relaxation of the defect in the perfect supercell, with a search for lower electronic states, in our DFT code, 12 runs (576 atoms): 49 to 137 s each on one H100.", "HSE06 single point of the defect in the perfect supercell, with a search for lower electronic states, in our DFT code, 3 runs (576 atoms): 130 to 138 s each on one H100.", "HSE06 single point of the host alone in the perfect supercell, with a search for lower electronic states, in our DFT code (576 atoms): 111 s on one H200.", "dielectric-dependent r²SCAN hybrid single point of the defect in the perfect supercell, with a search for lower electronic states, in our DFT code (576 atoms): 163 s on one H100.", "dielectric-dependent r²SCAN hybrid single point of the host alone in the perfect supercell, with a search for lower electronic states, in our DFT code (576 atoms): 148 s on one H200."]}